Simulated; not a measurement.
{"kind": "the pinning of a ferroelectric domain wall by a point defect", "material": "Hf₀.₅Zr₀.₅O₂ (ordered, in planes that alternate along c)", "phase": "the polar orthorhombic phase (Pca2₁), with its long axis a, its polar and spacer layers of oxygen stacked along b, and its polar axis c. Its non-polar parent is taken as the cubic fluorite", "condition": "on its own relaxed lattice", "wall": "180° wall on (010), with the tetragonal pattern reversed and the polar layers in register, which is locally Pbca", "domains": "B is A under the operation (a,b,−c) about a cation's site of the cubic fluorite. The tetragonal pattern is the oxygen columns' alternating shift along a.", "route": "As the wall moves, the threefold oxygens pass through the cations' plane, into the next tetrahedron along c. A layer that is half switched shears towards the monoclinic phase, and isn't counted as a form of this wall.", "defect": "H in place of O, with a charge of +1", "site": "at (0.25, 0.25, 0.25) of the non-polar parent's cell. The oxygen's site has 4 cation neighbours in A and 4 in B", "method": "Plane-wave PAW DFT at 0 K, with no applied field and no zero-point energy, in our DFT code, whose builds are named with the runs below. The main method is r²SCAN+rVV10, on whose forces the structures were relaxed. The periodic cell has 168 sites and two walls, and is 35 Å long. Its vectors are held at the clean cell's, midway through a step. The defect repeats every 7.3 Å along the wall, one to 53 Å², and every energy is for that area. A uniform background balances its charge, with no correction. Its images make a charged sheet, whose field can attract a wall that is more polarisable than a domain. One wall was put at 4 places, 5.0 Å apart. At each, the defect began on its own site, wherever the switching had carried that, and its diffusion wasn't searched. Deep in a domain the defect lies 10.1 Å or more from either wall. Each time DFT relaxed it, the learned potential PET-MAD then relaxed 11 shaken copies, and DFT tried the lowest other forms that it found, and those from the wall's other places, if any. PET-MAD also relaxed up to 12 starts each time with one nearby oxygen moved by about 1 Å. DFT tried up to three low forms from those, and any like forms from the other places, short of a hop, which lowered none of the structures. A wall's stated distance leaves out any slide or lean of under a fifth of a step. At its lowest place, the host's moves and any empty site count from a clean cell whose wall lies only about there, which can shift them by 0.1 Å or more. A climbing elastic band joins each place to the next. It began on the clean wall's path, and on another too where PET-MAD found a lower one from other orders of the moving rows. The values in r²SCAN, PBEsol, LDA and HSE06 are single points on the main method's structures, stretched to each one's own lattice, which tend to agree better than separate relaxations would. Our DFT code's energies are on a shifted 2×2×1 k-mesh, at a cutoff of 540 eV (510 in HSE06). Its search for lower electronic states was on for each of those points, which were closed shells, without spin.", "numerical_checks": "For 55 cases in AlN, GaN and ZnO, a cell of 1.5 or 2 times the area, with longer columns, changed 54 bindings by 0.012 eV on average (7% of their mean size, and 0.15 eV at most, though some under 0.04 eV rose by half or more), and one by 0.22 eV, or 46% (GaN's N vacancy with a charge of +3, which took another form in the wider cell). But the barrier through the defect, less the clean wall's, fell in 46 of the 47 that have one, on average by about 100% of its mean size, and in nine enough to change its sign. For three defects in PbTiO₃, at 2.25 times the area, those two changes were 27% and 87%. For six at HfO₂'s Pbca wall, at twice the area, they were 7% and 104%, and for a charged vacancy the second changed sign. At another of HfO₂'s (010) walls three bindings fell by 8 to 38%, most for a charged vacancy that had held the wall partway through a step. So barriers, and such bindings, hold only for the cell that is named. Other walls of fluorites, and the niobates, hadn't been compared so. In 16 cases VASP's bindings on the same structures differed by 4% on average. Three times as many shaken copies changed none of 15 defects in AlN, HfO₂ and PbTiO₃ by over 1 meV, but shakes can miss a lower form altogether. Only fluorites can have had such starts, and the method says if they did. ", "series": ["The 180° wall on (010), with the tetragonal pattern reversed and the polar layers in register, which is locally Pbca, moving so that the threefold oxygens pass through the cations' plane, into the next tetrahedron along c, in Hf₀.₅Zr₀.₅O₂ (ordered, in planes that alternate along c), on its own relaxed lattice, with a defect at (0.25, 0.25, 0.25) of the non-polar parent's cell, in a supercell of 168 sites, changing the defect", "The 180° wall on (010), with the tetragonal pattern reversed and the polar layers in register, which is locally Pbca, moving so that the threefold oxygens pass through the cations' plane, into the next tetrahedron along c, with H in place of O, with a charge of +1, at (0.25, 0.25, 0.25) of the non-polar parent's cell, in a supercell of 168 sites, changing the crystal"], "lab_check": "No measured wall energy, barrier or binding energy was found for HfO₂ or ZrO₂, so these values are unchecked. Of the first twelve 180° walls calculated in Hf₀.₅Zr₀.₅O₂, the main method's lowest is the one that is locally Pbca, which is the one that has been imaged (PMC8814215). That is a weak test, since earlier calculations agree. A preprint's line scans find more La at two of HfO₂'s walls than in the domains (arXiv:2603.15041), and our mark, set beforehand, was that La paired with a vacancy binds by over 0.05 eV at more than half of the walls. It does so at four of the six that were calculated, one of them by only 0.07 eV, and the other two give no binding, since the vacancy hops. That too is weak, as it tests only a sign, and our rule for telling a hop was settled after those runs.", "frame": "The wall lies in the xy plane, with the domain A above it and B below, and a step moves it upwards, so that B grows. From the non-polar parent, A's cations are shifted against its anions towards +x, and B's towards −x, and at a 90° wall both towards +z as well. A row is a line of atoms along x.", "meanings": "The binding energy is how far the lowest of the wall's places lies below the defect deep in the domain that it prefers. It's about zero or negative for a defect that repels the wall. It's counted from the named site, and another may be far lower even in a domain. The highest climb is the largest rise from any place to a later one as the wall passes, where steps beyond those calculated are taken to have the clean barrier.", "binding_energy_eV": {"r²SCAN+rVV10": -0.005, "r²SCAN": -0.007, "PBEsol": -0.003, "LDA": 0.0, "HSE06": -0.009}, "energy_deep_in_B_less_that_deep_in_A_eV": {"r²SCAN+rVV10": 0.004, "r²SCAN": 0.005, "PBEsol": 0.002, "LDA": -0.006, "HSE06": 0.008}, "clean_wall's_barrier_eV": {"r²SCAN+rVV10": 0.743, "r²SCAN": 0.774, "PBEsol": 0.729, "LDA": 0.766, "HSE06": 0.849}, "barrier_of_the_step_through_the_defect_upwards_and_downwards_eV": {"r²SCAN+rVV10": [0.908, 0.923], "r²SCAN": [0.942, 0.968], "PBEsol": [0.882, 0.894], "LDA": [0.912, 0.915], "HSE06": [1.019, 1.054]}, "highest_climb_to_pass_the_defect_upwards_and_downwards_eV": {"r²SCAN+rVV10": [0.949, 0.945], "r²SCAN": [0.997, 0.991], "PBEsol": [0.915, 0.913], "LDA": [0.928, 0.933], "HSE06": [1.085, 1.077]}, "agreement": "Every method puts the defect's binding energy to the wall within 0.02 of zero. The methods agree on the sign of the barrier of the step through the defect, as the mean of its two directions, less the clean wall's, and span 21% of the largest value. The methods agree on the sign of the highest climb to pass the defect, in the harder direction, less the clean wall's barrier, and span 29% of the largest value.", "as_the_wall_passes": {"states": ["defect deep in A", "wall 5.0 Å below the defect", "top of band 1", "wall 0.0 Å below the defect", "top of band 2", "wall 5.0 Å above the defect", "top of band 3", "wall 10.1 Å above the defect", "defect deep in B"], "energies_eV": {"r²SCAN+rVV10": [0.0, 0.01, 0.785, 0.041, 0.949, 0.026, 0.829, 0.005, 0.004], "r²SCAN": [0.0, 0.011, 0.83, 0.054, 0.997, 0.029, 0.868, 0.007, 0.005], "PBEsol": [0.0, 0.009, 0.742, 0.033, 0.915, 0.021, 0.813, 0.003, 0.002], "LDA": [0.0, 0.007, 0.753, 0.015, 0.928, 0.012, 0.839, -0.005, -0.006], "HSE06": [0.0, 0.012, 0.91, 0.066, 1.085, 0.031, 0.95, 0.009, 0.008]}}, "in_r²SCAN+rVV10": {"clean_wall_energy_mJ_per_m2": -31, "single_domain": {"lattice_Å": {"a": 5.251, "b": 5.039, "c": 5.063}, "change_of_polarisation_as_the_wall_passes_by_Berry_phases_µC_per_cm2": 134.4}, "deep_in_A": {"H in place of O": {"distances_to_the_nearest_counter_ions_Å": [2.11, 2.12, 2.3, 2.47], "Bader_charge": -0.64}, "furthest_move_of_a_host_atom": "O, by 0.14 Å"}, "deep_in_B": {"H in place of O": {"distances_to_the_nearest_counter_ions_Å": [2.11, 2.15, 2.32, 2.42], "Bader_charge": -0.64}, "furthest_move_of_a_host_atom": "O, by 0.14 Å"}, "at_the_lowest_of_the_wall's_places": {"H in place of O": {"distances_to_the_nearest_counter_ions_Å": [2.11, 2.15, 2.32, 2.42], "Bader_charge": -0.64}, "furthest_move_of_a_host_atom": "O, by 0.13 Å"}}, "from_the_last_filled_level_to_the_first_empty_one_on_the_k-mesh_deep_in_A_deep_in_B_and_at_the_lowest_place_eV": {"about": "The charged sheet bends the bands across this cell, which can narrow these by 1 eV or more, and in a squat cell its images can widen them. So they're neither the crystal's gap nor a lone defect's level.", "r²SCAN+rVV10": [4.2, 4.18, 4.18], "HSE06": [5.24, 5.23, 5.22], "with_the_walls_and_no_defect": {"r²SCAN+rVV10": 4.6, "HSE06": 5.72}}, "structure_in_r²SCAN+rVV10": {"about": "The atoms within 3.9 Å of the defect at the lowest of the wall's places, in Å from it.", "atoms": ["H 0.000 0.000 0.000", "Hf -1.269 1.309 1.070", "Zr 1.289 1.031 -1.379", "Hf -1.289 -1.348 -1.372", "Zr 1.324 -1.700 1.099", "O 0.541 -0.776 -2.230", "O -2.421 -0.285 0.072", "O 2.466 -0.267 0.046", "O -0.003 2.522 -0.347", "O -0.001 -2.603 -0.272", "O 0.570 1.773 1.965", "O 0.479 -0.787 2.670", "O -1.977 0.423 -2.319", "O -1.992 0.405 2.725", "O -2.509 2.335 -0.316", "O 2.559 2.356 -0.340", "O 0.535 1.827 -3.052", "O -1.994 -2.236 2.060", "O -2.504 -2.895 -0.340", "O 2.553 -2.915 -0.316", "O 3.098 0.431 -2.318"]}, "run_times": ["r²SCAN+rVV10 relaxation of the unit cell in our DFT code, with starts or steps proposed by the learned potential PET-MAD, and its Berry phases (12 atoms): 55 s on 8 vCPUs (AMD EPYC).", "r²SCAN+rVV10 relaxations and elastic bands of a clean wall in our DFT code, with starts or steps proposed by the learned potential PET-MAD (84 atoms): 2,424 s on 8 vCPUs (AMD EPYC).", "r²SCAN+rVV10 single points in our DFT code, with a search for lower electronic states (84 atoms): 437 s on 8 vCPUs (AMD EPYC).", "r²SCAN+rVV10 relaxations and elastic bands of the clean wall in the defect's cell, in our DFT code, with starts or steps proposed by the learned potential PET-MAD (168 atoms): 2,375 s on 16 vCPUs (AMD EPYC).", "r²SCAN+rVV10 relaxations of the defect with the wall at one place, in our DFT code, with starts or steps proposed by the learned potential PET-MAD, 6 runs (168 atoms): 150 to 458 s each on 16 vCPUs (AMD EPYC, AMD EPYC 9R45, Intel Xeon).", "r²SCAN+rVV10 relaxations in our DFT code, where the defect's forms at the wall's places differed, from each other's: 7 s on 16 vCPUs (AMD EPYC).", "a search by the learned potential PET-MAD for forms of the defect with one anion moved far, and r²SCAN+rVV10 relaxations in our DFT code of any low ones, 6 runs: 77 to 123 s each on 16 vCPUs (AMD EPYC, Intel Xeon, Intel Xeon 6975P-C).", "r²SCAN+rVV10 elastic bands of one step of the wall, in our DFT code, with starts or steps proposed by the learned potential PET-MAD, 3 runs (168 atoms): 921 to 1,787 s each on 16 vCPUs (AMD EPYC, Intel Xeon).", "r²SCAN+rVV10 single points in our DFT code, with a search for lower electronic states, 2 runs (168 atoms): 890 to 4,703 s each on 16 vCPUs (AMD EPYC, Intel Xeon).", "r²SCAN relaxation of the unit cell in our DFT code, with starts or steps proposed by the learned potential PET-MAD, and its Berry phases (12 atoms): 61 s on 8 vCPUs (AMD EPYC).", "r²SCAN single points in our DFT code, with a search for lower electronic states, 2 runs (168 atoms): 510 to 2,437 s each on 16 vCPUs (AMD EPYC, Intel Xeon Platinum 8488C).", "PBEsol relaxation of the unit cell in our DFT code, with starts or steps proposed by the learned potential PET-MAD, and its Berry phases (12 atoms): 62 s on 8 vCPUs (AMD EPYC).", "PBEsol single points in our DFT code, with a search for lower electronic states, 2 runs (168 atoms): 117 to 358 s each on 16 vCPUs (AMD EPYC, Intel Xeon 6975P-C).", "LDA relaxation of the unit cell in our DFT code, with starts or steps proposed by the learned potential PET-MAD, and its Berry phases (12 atoms): 55 s on 8 vCPUs (AMD EPYC).", "LDA single points in our DFT code, with a search for lower electronic states, 2 runs (168 atoms): 130 to 354 s each on 16 vCPUs (AMD EPYC, Intel Xeon).", "HSE06 relaxation of the unit cell in our DFT code, with starts or steps proposed by the learned potential PET-MAD (12 atoms): 60 s on 8 vCPUs (AMD EPYC).", "HSE06 single points in our DFT code, with a search for lower electronic states (168 atoms): 93 s on one H200.", "HSE06 single points in our DFT code, with a search for lower electronic states (168 atoms): 10,802 s on 16 vCPUs (AMD EPYC)."]}